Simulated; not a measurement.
{"formula": "ZrO2", "space_group": "P2_1/c", "property": "a dopant's or impurity's charge states, levels and formation energy", "of": {"defect": "Au on Zr's site"}, "series": ["Guests on Zr's site in ZrO2 (P2_1/c)", "Au on Zr's site in different crystals"], "results": {"r²SCAN": {"method": {"name": "r²SCAN supercell at one k-point, searched from several starting structures in PBEsol, with more supplied afterwards, corrected for its size, and set against HSE06's band edges, with the energies of the states that are stable or nearly so from a larger supercell of 144 atoms", "program": "VASP 6.6.1 for the supercells and the alignment of the band edges, and our DFT code for the host's permittivities, gap in HSE06 and competing phases, with our own scripts for the search, the relaxations and the size correction", "known_error": "As it's run here, against 33 measured levels of 4d and 5d metals on a site (21 in Si or Ge), this method was 0.18 eV off on average, or 14% of the gap (35% at worst), and mostly too high, where guessing mid-gap is 26% off. Any that it didn't find in the gap (5) count as at its edge. That passed our mark. The tests of the method as it's run here weren't blind: the calculation, and our rules for which values count, were refined after results on those cases had been seen, though nothing was fitted to them. Formation energies were checked only for 8 interstitial 3d metals in Si, and were 0.43 eV (16%) from measured ones on average, and mostly too low.", "formation_energies": "They are VASP's, all lowered by 0.10 eV, which is our DFT code's difference from it on single points at a charge of −1, each with its own elements. That is because VASP's PAW files here are lighter."}, "values": {"host_band_gap_in_HSE06_eV": 5.21, "stable_charges": [1, -1, -2, -3, -5], "further_charges_may_be_stable": true, "transition_levels": [{"charges": "+1/-1", "above_valence_band_eV": 1.5, "below_conduction_band_eV": 3.71}, {"charges": "-1/-2", "above_valence_band_eV": 3.31, "below_conduction_band_eV": 1.9}, {"charges": "-2/-3", "above_valence_band_eV": 3.37, "below_conduction_band_eV": 1.84}, {"charges": "-3/-5", "above_valence_band_eV": 4.49, "below_conduction_band_eV": 0.72}], "formation_energy_with_fermi_level_at_valence_band_top_eV": {"+1": 2.13, "0": 3.92, "-1": 5.13, "-2": 8.44, "-3": 11.81, "-4": 16.93, "-5": 20.79}, "formation_energy_with_fermi_level_in_mid_gap_eV": 2.53, "growth_for_these_energies": {"favours_the_defect": "most", "chemical_potentials_from_elements_at_0_K_eV": {"Au": 0.0, "Zr": -9.04}, "in_equilibrium_with": ["elemental Au", "O₂ gas at 1000 K and 1 bar"]}, "unpaired_electrons": {"+1": 0, "-1": 0, "-2": 1, "-3": 0, "-5": 0}, "capture_of_a_carrier": {"charge_before": -2, "captures": "hole", "zero_phonon_line_eV": 3.31, "relaxation_energy_eV": 1.05, "mean_phonon_energy_meV": 64, "huang_rhys_factor": 16.5, "classical_barrier_to_nonradiative_capture_eV": 1.22, "emission_peak_if_radiative_eV": 2.26, "emission_width_at_300_K_eV": 0.66}}, "bader_charges": {"method": "Bader's partition of r²SCAN's density in our DFT code, on VASP's structures and spins, in units of e. They are usually much smaller than formal charges.", "by_the_cell's_charge": {"+1": {"guest": 1.71, "atom_that_it_replaces": 2.69, "nearest_neighbours": [{"element": "O", "count": 6, "mean_charge": -1.11, "in_the_perfect_crystal": -1.34}]}, "−1": {"guest": 1.24, "atom_that_it_replaces": 2.69, "nearest_neighbours": [{"element": "O", "count": 4, "mean_charge": -1.17, "in_the_perfect_crystal": -1.34}]}, "−2": {"guest": 0.93, "atom_that_it_replaces": 2.69, "nearest_neighbours": [{"element": "O", "count": 4, "mean_charge": -1.23, "in_the_perfect_crystal": -1.34}]}, "−3": {"guest": 0.41, "atom_that_it_replaces": 2.69, "nearest_neighbours": [{"element": "O", "count": 2, "mean_charge": -1.18, "in_the_perfect_crystal": -1.32}]}, "−5": {"guest": -0.46, "atom_that_it_replaces": 2.69, "nearest_neighbours": [{"element": "Zr", "count": 1, "mean_charge": 2.5, "in_the_perfect_crystal": 2.69}, {"element": "O", "count": 1, "mean_charge": -1.24, "in_the_perfect_crystal": -1.32}]}}}, "second_code": {"method": "Our DFT code repeated the stable states in r²SCAN as single points on VASP's structures and spins, with its own PAW files and its own energies of the elements. It then searched each for a lower electronic state, with the spin free and the atoms held. The structures, the band edges, any change in a larger supercell and any hydrogen-like estimate are taken from the first calculation, so those aren't checked.", "levels_above_valence_band": {"(+1/−1)": {"VASP_eV": 1.5, "dft_eV": 1.51, "difference_as_percent_of_the_gap": 0.2}, "(−1/−2)": {"VASP_eV": 3.31, "dft_eV": 3.35, "difference_as_percent_of_the_gap": 0.7}, "(−2/−3)": {"VASP_eV": 3.37, "dft_eV": 3.36, "difference_as_percent_of_the_gap": -0.2}, "(−3/−5)": {"VASP_eV": 4.49, "dft_eV": 4.5, "difference_as_percent_of_the_gap": 0.2}}, "formation_energy_from_the_elements_in_mid_gap": {"VASP_eV": 11.67, "dft_eV": 11.57, "difference_as_percent": -0.8}, "search_by_charge": {"+1": "It found no state more than 0.05 eV lower.", "−1": "It found no state more than 0.05 eV lower.", "−2": "It found no state more than 0.05 eV lower.", "−3": "It found no state more than 0.05 eV lower.", "−5": "It found no state more than 0.05 eV lower."}}, "g0w0": {"method": "Our DFT code ran G₀W₀ from r²SCAN, without spin–orbit coupling, on the host's own cell, with a k-mesh of 3×3×3, and on the defect's closed shells, with the supercell's 72 sites and one k-point. A closed shell's quasiparticle gives the level with the atoms held, and our own code corrects that for the cell's size, taking its charge as a point. VASP's energy of the relaxation that follows is added where an electron leaves, and subtracted where one arrives. A level that takes several electrons at once is the mean of its steps. These levels weren't converged in the cell's size or checked against measurements, and a d or f level can depend strongly on the functional from which G₀W₀ starts.", "host's_gap_eV": 5.5, "levels": {"(+1/−1)": {"r²SCAN's_level_as_percent_of_HSE06's_gap": 29, "G₀W₀'s_level_above_its_valence_band_eV": 1.26, "as_percent_of_its_gap": 23, "steps": [{"from_charge": 1, "to_charge": 0, "G₀W₀'s_level_with_the_atoms_held_eV": 2.76, "r²SCAN's_relaxation_energy_eV": 1.08}, {"from_charge": -1, "to_charge": 0, "G₀W₀'s_level_with_the_atoms_held_eV": 0.2, "r²SCAN's_relaxation_energy_eV": 0.63, "change_in_a_larger_supercell_eV": -0.01}]}, "(−1/−2)": {"r²SCAN's_level_as_percent_of_HSE06's_gap": 64, "G₀W₀'s_level_above_its_valence_band_eV": 3.24, "as_percent_of_its_gap": 59, "steps": [{"from_charge": -1, "to_charge": -2, "G₀W₀'s_level_with_the_atoms_held_eV": 4.38, "r²SCAN's_relaxation_energy_eV": 1.12, "change_in_a_larger_supercell_eV": -0.02}]}, "(−2/−3)": {"r²SCAN's_level_as_percent_of_HSE06's_gap": 65, "G₀W₀'s_level_above_its_valence_band_eV": 3.2, "as_percent_of_its_gap": 58, "steps": [{"from_charge": -3, "to_charge": -2, "G₀W₀'s_level_with_the_atoms_held_eV": 1.41, "r²SCAN's_relaxation_energy_eV": 1.8, "change_in_a_larger_supercell_eV": -0.01}]}}}}, "HSE06": {"method": {"name": "HSE06 supercell at one k-point, with the atoms relaxed from where r²SCAN left them after a search in PBEsol, and from the structures that were supplied afterwards, and corrected for its size, with r²SCAN's changes of energy in a larger supercell of 144 atoms", "program": "Our DFT code, after the semilocal runs in VASP 6.6.1, with our own scripts for the search, the relaxations and the size correction", "known_error": "As it's run here, against 33 measured levels of 4d and 5d metals on a site (21 in Si or Ge), this method was 0.12 eV off on average, or 10% of the gap (32% at worst), and mostly too high, where guessing mid-gap is 26% off. Any that it didn't find in the gap (6) count as at its edge. That passed our mark. The tests of the method as it's run here weren't blind: the calculation, and our rules for which values count, were refined after results on those cases had been seen, though nothing was fitted to them."}, "values": {"host_band_gap_eV": 5.29, "stable_charges": [1, -1, -2, -3, -5], "further_charges_may_be_stable": true, "transition_levels": [{"charges": "+1/-1", "above_valence_band_eV": 1.41, "below_conduction_band_eV": 3.88}, {"charges": "-1/-2", "above_valence_band_eV": 3.29, "below_conduction_band_eV": 1.99}, {"charges": "-2/-3", "above_valence_band_eV": 3.38, "below_conduction_band_eV": 1.91}, {"charges": "-3/-5", "above_valence_band_eV": 4.7, "below_conduction_band_eV": 0.59}], "capture_of_a_carrier": {"charge_before": -2, "captures": "hole", "zero_phonon_line_eV": 3.29, "relaxation_energy_eV": 1.28, "mean_phonon_energy_meV": 65, "huang_rhys_factor": 19.6, "classical_barrier_to_nonradiative_capture_eV": 0.79, "emission_peak_if_radiative_eV": 2.01, "emission_width_at_300_K_eV": 0.74}}}, "DD-RSH-CAM": {"method": {"name": "DD-RSH-CAM supercell at one k-point, with the atoms relaxed from where r²SCAN left them after a search in PBEsol, and from the structures that were supplied afterwards, and corrected for its size, with r²SCAN's changes of energy in a larger supercell of 144 atoms", "program": "Our DFT code, after the semilocal runs in VASP 6.6.1, with our own scripts for the search, the relaxations and the size correction", "known_error": "As it's run here, against 31 measured levels of 4d and 5d metals on a site (21 in Si or Ge), this method was 0.17 eV off on average, or 13% of the gap (32% at worst), and mostly too high, where guessing mid-gap is 25% off. Any that it didn't find in the gap (6) count as at its edge. That passed our mark. It gave no value for 2 more. The tests of the method as it's run here weren't blind: the calculation, and our rules for which values count, were refined after results on those cases had been seen, though nothing was fitted to them."}, "values": {"host_band_gap_eV": 6.33, "stable_charges": [1, -1, -2, -3, -5], "further_charges_may_be_stable": true, "transition_levels": [{"charges": "+1/-1", "above_valence_band_eV": 2.11, "below_conduction_band_eV": 4.21}, {"charges": "-1/-2", "above_valence_band_eV": 3.73, "below_conduction_band_eV": 2.6}, {"charges": "-2/-3", "above_valence_band_eV": 4.04, "below_conduction_band_eV": 2.29}, {"charges": "-3/-5", "above_valence_band_eV": 5.48, "below_conduction_band_eV": 0.85}], "capture_of_a_carrier": {"charge_before": -2, "captures": "hole", "zero_phonon_line_eV": 3.73, "relaxation_energy_eV": 1.39, "mean_phonon_energy_meV": 65, "huang_rhys_factor": 21.3, "classical_barrier_to_nonradiative_capture_eV": 0.98, "emission_peak_if_radiative_eV": 2.34, "emission_width_at_300_K_eV": 0.77}}}}, "agreement": "The functionals r²SCAN, HSE06 and DD-RSH-CAM agree that this defect can turn positive (a donor level) or negative (an acceptor level), and that it is stable at a charge of +1, −1, −2, −3 and −5. A level counts here however deep it is, and needn't dope the crystal. Further charges may be stable in each. Of the levels that can be compared, (+1/−1) differs most: r²SCAN, HSE06 and DD-RSH-CAM put it 29%, 27% and 33% of the way up their gaps, and differ by 6% of the gap. These results aren't independent: they share the structures that were supplied, the hybrids otherwise start from r²SCAN's structures and spins, or from each other's, and try no other charge, and r²SCAN takes HSE06's band edges.", "formation_energy_from_the_elements_in_mid_gap": {"about": "The guest comes from its element at 0 K, and any atom that it replaces returns to its own, so no compound limits their chemical potentials. The Fermi level is in the middle of HSE06's gap, and each method has its own lowest charge there. The elements have r²SCAN's structures and magnetic orders in each method, but for weak moments and moves worth under 0.05 eV, and any change that r²SCAN found in a larger supercell is added in each, unless the notes on HSE06 say otherwise. Unless it's noted otherwise, the r²SCAN and rev-vdW-DF2 values are VASP's, shifted by our DFT code's difference from it on single points in r²SCAN. The HSE06 value comes from the same code and supercells as its levels, with no dispersion forces. The rev-vdW-DF2 value comes from single points in VASP on r²SCAN's structures and spins, at each charge within 0.5 eV of the lowest in r²SCAN. HSE06's and rev-vdW-DF2's formation energies haven't been checked against measurements. HSE06's value rests on elemental Zr, and a hybrid is poorly suited to a metal with partly filled d bands.", "r²SCAN": {"program": "VASP, shifted towards our DFT code", "charge": -1, "energy_eV": 11.57}, "HSE06": {"program": "our DFT code", "charge": -1, "energy_eV": 11.76, "by_charge_with_fermi_level_at_valence_band_top_eV": {"+1": 11.59, "−1": 14.4, "−2": 17.7, "−3": 21.07, "−5": 30.46}}, "rev-vdW-DF2": {"program": "VASP, shifted towards our DFT code", "charge": -1, "energy_eV": 11.01}, "agreement": {"on_the_sign": "they agree", "spread_eV": 0.75, "spread_as_percent_of_the_mean_size": 7}}, "explaining_quantities": {"about": "These are for the first supercell, and the charges that came out stable, except those whose energy is only an estimate. Each functional relaxes from the last one's structure, and stops once it's predicted to gain under 8 meV more (16 in r²SCAN, after its first step), so distances may be a few hundredths of an Å off its own minimum, or still the last one's. One k-point can split bonds that should be equal, by as much as 6% for a soft centre in a narrow gap, and so a splitting of that size doesn't show a real distortion. A guest's move off its site may be false too. Orbitals are Kohn–Sham ones at the supercell's one k-point, which misses the band edges, and count from that functional's own valence-band top with no correction for the cell's charge, so they aren't transition levels. The nearest atoms needn't all be bonded.", "host_band_edges_on_r²SCAN's_structure_with_the_mean_potentials_aligned": {"r²SCAN": {"valence_band_top_eV": 0.0, "conduction_band_bottom_eV": 4.15}, "HSE06": {"valence_band_top_eV": -0.7, "conduction_band_bottom_eV": 4.51}}, "host_static_permittivity_in_r²SCAN_principal_values": [16.5, 21.0, 22.8], "r²SCAN": {"moments_and_shares": "within VASP's atomic spheres", "nearest_atoms_of_the_replaced_atom_Å": {"O": [2.06, 2.07, 2.15, 2.16, 2.17, 2.26, 2.26]}, "by_charge": {"+1": {"no_atom_moved_in_this_functional": true, "nearest_atoms_Å": {"O": [1.98, 1.99, 2.04, 2.04, 2.08, 2.1, 2.86]}, "guest_off_its_site_Å": 0.29, "largest_move_of_a_host_atom_Å": 0.33, "the_cell's_moment_μB": 0, "highest_filled_orbital": {"eV": -0.04, "percent_on_the_guest": 0}, "lowest_empty_orbital": {"eV": 1.62, "percent_on_the_guest": 41}}, "-1": {"nearest_atoms_Å": {"O": [1.96, 1.98, 2.0, 2.03, 2.93, 3.0], "Zr": [3.01]}, "guest_off_its_site_Å": 0.77, "largest_move_of_a_host_atom_Å": 0.25, "the_cell's_moment_μB": 0, "highest_filled_orbital": {"eV": 0.07, "percent_on_the_guest": 14}, "lowest_empty_orbital": {"eV": 2.8, "percent_on_the_guest": 47}}, "-2": {"no_atom_moved_in_this_functional": true, "nearest_atoms_Å": {"O": [2.05, 2.08, 2.08, 2.24, 2.93, 2.95], "Zr": [3.02]}, "guest_off_its_site_Å": 0.74, "largest_move_of_a_host_atom_Å": 0.29, "the_cell's_moment_μB": 1, "moment_on_the_guest_μB": 0.51, "highest_filled_orbital": {"eV": 2.04, "percent_on_the_guest": 49}, "lowest_empty_orbital": {"eV": 3.08, "percent_on_the_guest": 54}}, "-3": {"no_atom_moved_in_this_functional": true, "nearest_atoms_Å": {"O": [1.99, 2.0, 2.64, 2.68, 2.94], "Zr": [2.82, 3.02]}, "guest_off_its_site_Å": 1.24, "largest_move_of_a_host_atom_Å": 0.94, "the_cell's_moment_μB": 0, "highest_filled_orbital": {"eV": 1.0, "percent_on_the_guest": 47}, "lowest_empty_orbital": {"eV": 4.36, "percent_on_the_guest": 1}}, "-5": {"nearest_atoms_Å": {"O": [2.24, 2.81, 2.82, 2.84, 2.86], "Zr": [2.67, 2.78]}, "guest_off_its_site_Å": 1.75, "largest_move_of_a_host_atom_Å": 1.7, "the_cell's_moment_μB": 0, "highest_filled_orbital": {"eV": 1.97, "percent_on_the_guest": 35}, "lowest_empty_orbital": {"eV": 4.39, "percent_on_the_guest": 0}}}}, "HSE06": {"moments_and_shares": "Hirshfeld's and Voronoi's, in our DFT code", "nearest_atoms_of_the_replaced_atom_Å": {"O": [2.06, 2.06, 2.15, 2.15, 2.17, 2.26, 2.27]}, "by_charge": {"+1": {"nearest_atoms_Å": {"O": [1.94, 1.98, 1.98, 2.0, 2.97, 3.0], "Zr": [3.04]}, "guest_off_its_site_Å": 0.75, "largest_move_of_a_host_atom_Å": 0.99, "the_cell's_moment_μB": 0, "highest_filled_orbital": {"eV": 0.05, "percent_on_the_guest": 12}, "lowest_empty_orbital": {"eV": 4.23, "percent_on_the_guest": 40}}, "-1": {"nearest_atoms_Å": {"O": [1.95, 1.97, 1.98, 2.01, 2.96, 3.04], "Zr": [3.02]}, "guest_off_its_site_Å": 0.79, "largest_move_of_a_host_atom_Å": 0.25, "the_cell's_moment_μB": 0, "highest_filled_orbital": {"eV": 0.06, "percent_on_the_guest": 7}, "lowest_empty_orbital": {"eV": 4.21, "percent_on_the_guest": 40}}, "-2": {"nearest_atoms_Å": {"O": [2.05, 2.08, 2.08, 2.23, 2.91, 2.95, 3.01]}, "guest_off_its_site_Å": 0.71, "largest_move_of_a_host_atom_Å": 0.28, "the_cell's_moment_μB": 1, "moment_on_the_guest_μB": 0.53, "highest_filled_orbital": {"eV": 1.97, "percent_on_the_guest": 40}, "lowest_empty_orbital": {"eV": 4.3, "percent_on_the_guest": 48}}, "-3": {"nearest_atoms_Å": {"O": [1.98, 2.0, 2.67, 2.68, 2.93], "Zr": [2.83, 3.05]}, "guest_off_its_site_Å": 1.22, "largest_move_of_a_host_atom_Å": 0.9, "the_cell's_moment_μB": 0, "highest_filled_orbital": {"eV": 1.19, "percent_on_the_guest": 44}, "lowest_empty_orbital": {"eV": 5.49, "percent_on_the_guest": 1}}, "-5": {"nearest_atoms_Å": {"O": [2.21, 2.79, 2.82, 2.86, 2.89], "Zr": [2.67, 2.78]}, "guest_off_its_site_Å": 1.75, "largest_move_of_a_host_atom_Å": 1.66, "the_cell's_moment_μB": 0, "highest_filled_orbital": {"eV": 2.43, "percent_on_the_guest": 33}, "lowest_empty_orbital": {"eV": 5.51, "percent_on_the_guest": 1}}}}, "DD-RSH-CAM": {"moments_and_shares": "Hirshfeld's and Voronoi's, in our DFT code", "nearest_atoms_of_the_replaced_atom_Å": {"O": [2.05, 2.07, 2.14, 2.14, 2.16, 2.27, 2.29]}, "by_charge": {"+1": {"nearest_atoms_Å": {"O": [1.93, 1.98, 1.98, 1.99, 3.0, 3.03, 3.04]}, "guest_off_its_site_Å": 0.76, "largest_move_of_a_host_atom_Å": 1.0, "the_cell's_moment_μB": 0, "highest_filled_orbital": {"eV": 0.02, "percent_on_the_guest": 7}, "lowest_empty_orbital": {"eV": 5.32, "percent_on_the_guest": 40}}, "-1": {"nearest_atoms_Å": {"O": [1.94, 1.96, 1.98, 1.99, 2.96, 3.05], "Zr": [3.01]}, "guest_off_its_site_Å": 0.8, "largest_move_of_a_host_atom_Å": 0.28, "the_cell's_moment_μB": 0, "highest_filled_orbital": {"eV": 0.03, "percent_on_the_guest": 3}, "lowest_empty_orbital": {"eV": 5.3, "percent_on_the_guest": 40}}, "-2": {"nearest_atoms_Å": {"O": [2.06, 2.09, 2.09, 2.23, 2.88, 2.97, 2.99]}, "guest_off_its_site_Å": 0.69, "largest_move_of_a_host_atom_Å": 0.27, "the_cell's_moment_μB": 1, "moment_on_the_guest_μB": 0.55, "highest_filled_orbital": {"eV": 1.77, "percent_on_the_guest": 38}, "lowest_empty_orbital": {"eV": 5.46, "percent_on_the_guest": 49}}, "-3": {"nearest_atoms_Å": {"O": [1.98, 2.01, 2.66, 2.69, 2.9], "Zr": [2.85, 3.07]}, "guest_off_its_site_Å": 1.21, "largest_move_of_a_host_atom_Å": 0.85, "the_cell's_moment_μB": 0, "highest_filled_orbital": {"eV": 1.36, "percent_on_the_guest": 45}, "lowest_empty_orbital": {"eV": 6.53, "percent_on_the_guest": 1}}, "-5": {"nearest_atoms_Å": {"O": [2.2, 2.77, 2.82, 2.84, 2.92], "Zr": [2.68, 2.78]}, "guest_off_its_site_Å": 1.73, "largest_move_of_a_host_atom_Å": 1.62, "the_cell's_moment_μB": 0, "highest_filled_orbital": {"eV": 2.91, "percent_on_the_guest": 34}, "lowest_empty_orbital": {"eV": 6.54, "percent_on_the_guest": 1}}}}}, "structure": {"host": {"relaxed_in": "r²SCAN", "relaxed_by": "our DFT code", "cell": {"a": 5.153, "b": 5.225, "c": 5.33, "beta": 99.41}, "sites": [["Zr", "4e", 0.2239, 0.0421, 0.2903], ["O", "4e", 0.0504, 0.7427, 0.5221], ["O", "4e", 0.4311, 0.167, 0.6554]], "starting_structure": "a measured one from the Crystallography Open Database"}, "defect_in_r²SCAN": {"supercell_vectors_Å": [[6.014, -5.225, -5.27], [6.014, 5.225, -5.27], [3.43, 0.0, 10.51]], "the_16_nearest_atoms_from_the_guest_by_charge_Å": {"+1": [["O", 1.74, -0.95, 0.04], ["O", 0.72, 0.8, 1.68], ["O", 0.98, 1.53, -0.92], ["O", -1.09, -1.43, 0.97], ["O", -1.6, 1.16, 0.65], ["O", -0.74, -1.17, -1.58], ["O", -1.4, 1.36, -2.09], ["Zr", 2.5, -0.34, 2.0], ["Zr", -0.53, 2.36, 2.37], ["Zr", -2.32, -2.46, -0.68], ["O", 1.23, -1.82, 2.67], ["Zr", -2.81, -0.36, 2.0], ["Zr", -2.31, 2.73, -0.73], ["O", -3.52, -1.01, 0.11], ["Zr", 0.28, 2.27, -2.9], ["O", 3.5, 1.23, 0.74]], "-1": [["O", 0.84, 1.77, 0.1], ["O", 1.5, -0.94, 0.88], ["O", -1.01, -1.57, -0.73], ["O", -1.43, 1.06, -0.97], ["O", 0.42, 0.68, 2.82], ["O", -1.53, -1.66, 1.98], ["Zr", 0.17, 2.29, -1.95], ["O", -2.07, 1.28, 1.81], ["O", 1.33, 0.72, -2.64], ["O", 1.85, -1.94, -1.67], ["Zr", -2.15, -0.43, -2.39], ["Zr", 2.09, -0.35, 2.89], ["Zr", 0.13, -3.06, -1.95], ["Zr", -2.55, -2.58, 0.34], ["Zr", -2.52, 2.62, 0.33], ["Zr", 2.63, -2.59, 0.26]], "-2": [["O", 0.82, 1.88, 0.04], ["O", 1.58, -0.98, 0.93], ["O", -1.08, -1.56, -0.85], ["O", -1.56, 1.19, -1.07], ["O", 0.44, 0.71, 2.81], ["O", -1.53, -1.63, 1.93], ["Zr", 0.15, 2.29, -1.96], ["O", -2.08, 1.31, 1.78], ["O", 1.33, 0.75, -2.68], ["O", 1.86, -1.91, -1.71], ["Zr", -2.14, -0.37, -2.41], ["Zr", 2.1, -0.33, 2.86], ["Zr", 0.12, -3.0, -1.98], ["Zr", -2.56, -2.54, 0.27], ["Zr", -2.51, 2.64, 0.28], ["Zr", 2.64, -2.55, 0.23]], "-3": [["O", -0.05, 1.94, -0.44], ["O", 0.34, -1.66, 1.06], ["O", -1.89, -1.39, -1.22], ["O", -0.39, 0.89, 2.5], ["Zr", 1.22, -0.26, 2.53], ["O", 1.01, -1.81, -2.08], ["Zr", 1.75, -2.46, -0.14], ["O", 2.42, 1.38, 1.29], ["O", -2.45, 1.39, -1.48], ["O", 0.47, 0.87, -3.05], ["O", -2.45, -1.48, 1.61], ["Zr", 1.75, 2.88, -0.14], ["O", 2.85, 1.29, -1.37], ["Zr", -0.76, 2.39, -2.34], ["O", 2.88, -1.31, 1.49], ["Zr", 2.19, -0.24, -2.77]], "-5": [["O", -0.6, 2.15, -0.12], ["Zr", 1.23, -2.36, 0.18], ["Zr", 0.7, -0.22, 2.68], ["O", 0.65, -1.9, -1.97], ["O", -0.82, 1.03, 2.49], ["O", -2.33, -1.33, -0.95], ["O", 0.04, -2.08, 1.97], ["O", -0.02, 0.91, -2.75], ["O", 2.02, 1.48, 1.54], ["Zr", 1.74, -0.17, -2.44], ["O", 2.5, 1.4, -1.15], ["Zr", 1.26, 2.9, 0.1], ["O", 2.5, -1.23, 1.73], ["O", 2.92, -1.22, -0.89], ["Zr", -1.22, 2.47, -2.03], ["O", -2.92, 1.48, -1.2]]}}}, "notes": {"on all the methods": ["Charges from +1 to −5 were calculated, in a supercell of 72 atoms whose images lie 9.6 Å apart. There, at one mean-value k-point, away from Γ, VASP relaxed 119 defect structures with PBEsol, and then, with r²SCAN, the best at each charge that the defect held. A relaxation stops, often at its first step in the second functional, once it is predicted to gain under 4 meV more in the first or 8 meV in the second (16 after its first step), and that gain is counted. One that runs out of steps may have up to 50 meV left. The size correction (after Kumagai and Oba) uses a static permittivity of 17 to 23 by axis. Of the structures in PBEsol, 60 began from random distortions, at charges of +1, 0, −1, −2 and −3. Where PBEsol left other forms near the best there, the lowest few were relaxed in r²SCAN too. Last, seven in PBEsol began from the best structure of a nearby charge. That stage, with its finds carried to nearby charges, lowered the first supercell's own state by 0.31 eV at −3. After all that, three more structures were supplied, since other runs of ours suggested a lower state or a further stable charge. At +1, −4 and −5 there were three from a separate search of ours for the same defect, in r²SCAN and HSE06, whose moves of the atoms were copied from a wider supercell. Each was relaxed in r²SCAN in the first supercell and, if it was sound there, in the larger one, which decides. At −4 and −5 it gave the only state that the defect holds by itself in r²SCAN. At +1 it gave no clearly lower state that is counted in r²SCAN. This study's search in PBEsol hadn't reached −4 and −5. No such find was supplied at other charges, whose changes in the larger supercell stay as they were.", "Only the nearest neighbours are listed, so longer bonds may be left out.", "Every value leaves out spin–orbit coupling, which in r²SCAN hardly changes the host's gap. It is strong in the 5d shell of Au, so any level or spin that involves that shell is less sure.", "The host was relaxed with its symmetry kept. On a coarser k-mesh that both codes took, VASP's gap with the supercell's PAW files differs from our DFT code's in HSE06 by +0.003 eV (+0.1%), and in DD-RSH-CAM by +0.014 eV (+0.2%).", "DD-RSH-CAM's share of exact exchange comes from the electronic permittivity in r²SCAN, and wasn't made self-consistent. Fitted to the screening in the random-phase approximation on r²SCAN's bands, its inverse range is 1.47 Å⁻¹.", "The search can still miss a lower structure. In 91 settled defects of a random sample, twelve further random starting structures at each charge that they held lowered the least energy at some Fermi level by over 0.1 eV in 11, in r²SCAN's first supercell. The median of those falls was 0.4 eV (17% of the gap), and the largest 1.9 eV. Counting unstable charges too, 27 of 424 states fell by over 0.1 eV. This record's values include no such further random structures.", "At a charge of −3, the stage with random starts replaced the search's earlier state, for a gain of under 0.5 eV. That earlier state didn't go on to any larger supercell or hybrid, where it could be the lower. ", "To scale any error here, 0.1 eV is 1.9% of this crystal's gap in HSE06. The tests and other runs of ours that the methods' notes cite mostly used earlier builds of the programs."], "on r²SCAN": ["Aligned by the mean electrostatic potential, HSE06's valence-band top lies 0.70 eV below r²SCAN's, and its conduction-band bottom 0.36 eV above r²SCAN's, whose gap is 4.15 eV with the supercell's settings. Unless it is said below, a deep level stays put while those edges move, so its depth changes by that edge's shift.", "With r²SCAN, VASP also relaxed the states that are stable or nearly so in a larger supercell, of 144 atoms whose images lie 12.5 Å apart, and corrected them likewise. That changed their energies by +0.05 eV at +1, +0.04 eV at 0, +0.04 eV at −1, +0.02 eV at −2, 0.00 eV at −3, −0.02 eV at −4 and −0.07 eV at −5. The results include those changes, while the structures and the relaxation that follows a capture are the first cell's. Any other charge takes the change of the nearest one that was repeated. Counting from the valence-band top, the first cell alone gave (+1/−1) at 1.50 eV; (−1/−2) at 3.33 eV; (−2/−3) at 3.38 eV; (−3/−5) at 4.53 eV.", "The level (+1/−1) takes more than one electron at once (negative U), and there the charge 0 lies 0.29 eV higher. The level (−3/−5) takes more than one electron at once (negative U), and there the charge −4 lies 0.63 eV higher.", "At a charge of −1, it has 4 O at 1.96 to 2.03 Å, where Zr had 7 O at 2.05 to 2.27 Å (of which 3 O are now 2.93 to 3.04 Å away), and lies 0.8 Å off the site. At a charge of −2, with one unpaired electron and 53% of the atoms' spin on one Au, it has 4 O at 2.05 to 2.24 Å, where Zr had 7 O at 2.05 to 2.27 Å (of which 3 O are now 2.93 to 3.04 Å away), and lies 0.7 Å off the site. At a charge of +1, it has 6 O at 1.98 to 2.10 Å, where Zr had 7 O at 2.05 to 2.27 Å (of which 1 O is now 2.86 Å away), and lies 0.3 Å off the site. At a charge of −3, it has 2 O at 1.99 Å, where Zr had 7 O at 2.05 to 2.27 Å (of which 5 O are now 2.64 to 3.56 Å away), and lies 1.2 Å off the site, and one O atom has moved 0.9 Å off its site. At a charge of −5, it has 1 O at 2.24 Å and 1 Zr at 2.67 Å, where Zr had 7 O at 2.05 to 2.27 Å (of which 6 O are now 2.82 to 4.10 Å away), and lies 1.7 Å off the site, and one O atom has moved 1.7 Å away from the defect's site.", "At a charge of −2 the defect can capture a hole from the valence-band top, which frees 3.31 eV. The atoms then move, by 1.7 amu^½ Å in mass-weighted distance, and give 1.05 eV to phonons, so the emission peaks at 2.26 eV. Of that relaxation, 0.29 eV is the correction for the cell's size, mostly for the ions' polarisation beyond it. The motion and its forces are only those within the cell. By the forces that set off that motion, the phonons' mean energy is 64 meV, and so the Huang–Rhys factor is 16. That makes the band 0.61 eV wide at half its height in the cold, and 0.66 eV at 300 K. The two states' parabolas cross 1.2 eV up, which is the classical barrier to capture without light. Any error in HSE06's gap passes into these energies. Stiff modes rule the phonons' mean energy, so the Huang–Rhys factor is a lower bound. This isn't the light of a transition within Au's own d or f shells, which wasn't calculated. The hole is taken from its band's edge, though by this method it first traps itself in this crystal, by 0.38 eV, which would lower the zero-phonon line by as much. In our tests of an earlier version of this method in GaN, emission peaks were 0.15 to 0.9 eV too low, or 4 to 26% of its gap.", "Where Au has a partly filled d or f shell, its levels are less sure, since r²SCAN misplaces such a shell. At a charge of −5 the correction for the cell's size is 2.4 eV. It takes the charge as a point, and hasn't been tested here at so high a charge, so what rests on that state is less sure than usual. The study stops at a charge of −5, though the defect may have room for more electrons. So a level may be missing, and the formation energy too high where the Fermi level is high.", "O₂ is taken as no richer than at 1000 K and 1 bar, and all else is at 0 K. With the Fermi level less than 1.27 eV below the conduction-band bottom its energy is below zero, so it would form until it had pushed the Fermi level back.", "The size correction reaches 2.4 eV in the first supercell, so the energy at a charge of −4 and −5 is less sure. The charge −2 is stable by only 0.03 eV, which is within this method's error, so it may not be stable at all. HSE06 often makes so wide a gap too narrow, by a few tenths of an eV or, in the widest, by over 2 eV, so levels may lie further from one edge or both than is given, and one just inside the true gap may be missed. The edges' error also passes into the formation energies of charged states, and of those with a shallow or localised carrier.", "The chemical potentials rest on energies at 0 K in r²SCAN, by our DFT code, of the elements, the host and any competing phases, each relaxed within its symmetry and searched for lower magnetic states in small cells. Those phases were picked from lists of known and predicted crystals by earlier calculations and learned potentials' estimates, so one may have been missed. Unmeasured cells that seem to be only the host with a little of the guest weren't counted."], "on HSE06": ["Our DFT code then relaxed the perfect cell and eight of the defect's structures in HSE06, on the same lattice. The perfect cell's atoms moved by up to 0.01 Å, which gained 0.04 eV, and the defect's structures were given the same moves beforehand. The valence-band top and the gap of 5.29 eV are HSE06's by our DFT code for the crystal's own cell, whose atoms were relaxed likewise, but on a k-mesh and with its symmetry kept. That widened the gap by 0.08 eV.", "At each structure's end our DFT code searched for a lower electronic state, with the net spin free. The atoms were held in that search, so it can miss a state that is lower only once they have moved. For the states that count it found none more than 0.03 eV lower.", "Last, this hybrid relaxed the defect straight from each supplied structure. At +1, −4 and −5 that gave the state that counts, whose gain on relaxing is from there.", "With r²SCAN, VASP also relaxed the states that are stable or nearly so in a larger supercell, of 144 atoms whose images lie 12.5 Å apart, and corrected them likewise. That changed their energies by +0.05 eV at +1, +0.04 eV at 0, +0.04 eV at −1, +0.02 eV at −2, 0.00 eV at −3, −0.02 eV at −4 and −0.07 eV at −5. HSE06 wasn't run in that cell, and its energies at those charges are given the same changes. Any other charge takes the change of the nearest one that was repeated. But the hybrid's state takes +0.06 eV at +1 instead, which is r²SCAN's change for another of its structures or spins.", "As the Fermi level rises through the gap, the defect's charge goes from +1 to −1, then −2, then −3, then −5. (+1/−1) lies 1.41 eV above the valence-band top and 3.88 eV below the conduction-band bottom. It takes more than one electron at once (negative U), and there the charge 0 lies 0.38 eV higher. (−1/−2) lies 3.29 eV above the valence-band top and 1.99 eV below the conduction-band bottom. (−2/−3) lies 3.38 eV above the valence-band top and 1.91 eV below the conduction-band bottom. (−3/−5) lies 4.70 eV above the valence-band top and 0.59 eV below the conduction-band bottom. It takes more than one electron at once (negative U), and there the charge −4 lies 0.68 eV higher.", "Counting from the valence-band top, the study from r²SCAN's energies, in HSE06's gap of 5.21 eV on r²SCAN's structure, has (+1/−1) at 1.50 eV; (−1/−2) at 3.31 eV; (−2/−3) at 3.37 eV; (−3/−5) at 4.49 eV.", "At a charge of −1, it has 4 O at 1.95 to 2.01 Å, where Zr had 7 O at 2.05 to 2.27 Å (of which 3 O are now 2.96 to 3.05 Å away), and lies 0.8 Å off the site. At a charge of −2, with one unpaired electron and 53% of the atoms' spin on one Au, it has 4 O at 2.05 to 2.23 Å, where Zr had 7 O at 2.05 to 2.27 Å (of which 3 O are now 2.91 to 3.01 Å away), and lies 0.7 Å off the site. At a charge of +1, it has 4 O at 1.94 to 2.00 Å, where Zr had 7 O at 2.05 to 2.27 Å (of which 3 O are now 2.97 to 3.65 Å away), and lies 0.7 Å off the site, and one O atom has moved 1.0 Å away from the defect's site, and two O have formed a bond of 1.44 Å. At a charge of −3, it has 2 O at 1.99 Å, where Zr had 7 O at 2.05 to 2.27 Å (of which 5 O are now 2.67 to 3.53 Å away), and lies 1.2 Å off the site, and one O atom has moved 0.9 Å off its site. At a charge of −5, it has 1 O at 2.21 Å and 1 Zr at 2.67 Å, where Zr had 7 O at 2.05 to 2.27 Å (of which 6 O are now 2.82 to 4.09 Å away), and lies 1.8 Å off the site, and one O atom has moved 1.7 Å away from the defect's site.", "The defect's own relaxation in HSE06 gained 0.32 eV at +1, 0.02 eV at 0, 0.02 eV at −1, 0.01 eV at −2, 0.03 eV at −3, 0.52 eV at −4 and 0.81 eV at −5.", "At a charge of −2 the defect can capture a hole from the valence-band top, which frees 3.29 eV. The atoms then move, by 2.1 amu^½ Å in mass-weighted distance, and give 1.28 eV to phonons, so the emission peaks at 2.01 eV. Of that relaxation, 0.29 eV is the correction for the cell's size, mostly for the ions' polarisation beyond it. The motion and its forces are only those within the cell. By the forces that set off that motion, the phonons' mean energy is 65 meV, and so the Huang–Rhys factor is 20. That makes the band 0.68 eV wide at half its height in the cold, and 0.74 eV at 300 K. The two states' parabolas cross 0.79 eV up, which is the classical barrier to capture without light. Any error in HSE06's gap passes into these energies. Stiff modes rule the phonons' mean energy, so the Huang–Rhys factor is a lower bound. This isn't the light of a transition within Au's own d or f shells, which wasn't calculated. This hybrid's light, as it's calculated here, wasn't checked against measurement.", "Where Au has a partly filled d or f shell, its levels are less sure, since its starting structures and spins come mostly from semilocal functionals, and a hybrid too can misplace such a shell. At a charge of −5 the correction for the cell's size is 2.6 eV. It takes the charge as a point, and hasn't been tested here at so high a charge, so what rests on that state is less sure than usual. The study stops at a charge of −5, though the defect may have room for more electrons. So a level may be missing where the Fermi level is high.", "The charge −2 is stable by only 0.04 eV, which is within this method's error, so it may not be stable at all. HSE06 often makes so wide a gap too narrow, by a few tenths of an eV or, in the widest, by over 2 eV, so levels may lie further from one edge or both than is given, and one just inside the true gap may be missed."], "on DD-RSH-CAM": ["Our DFT code then relaxed the perfect cell and eight of the defect's structures in DD-RSH-CAM, on the same lattice. The perfect cell's atoms moved by up to 0.06 Å, which gained 0.17 eV, and the defect's structures were given the same moves beforehand. The valence-band top and the gap of 6.33 eV are DD-RSH-CAM's by our DFT code for the crystal's own cell, whose atoms were relaxed likewise, but on a k-mesh and with its symmetry kept. That widened the gap by 0.17 eV. DD-RSH-CAM's share of exact exchange falls from 100% at short range to 21% at long range, which is the inverse of the crystal's electronic permittivity, and is half way between at 0.3 Å. Where a band edge is made of d levels whose shell isn't full, DD-RSH-CAM's gap can be far too wide: by 1 to 3 eV in the monoxides from MnO to NiO (Liu et al., 2020, J. Phys.: Condens. Matter 32, 015502). In our tests it is 0.7 eV too wide in TiO₂, whose shell is empty, and in LiCoO₂, whose cobalt has no moment, it is 6.5 eV where HSE06 gives 4.2.", "At each structure's end our DFT code searched for a lower electronic state, with the net spin free. The atoms were held in that search, so it can miss a state that is lower only once they have moved. For the states that count it found none more than 0.03 eV lower.", "Last, this hybrid relaxed the defect straight from each supplied structure. At +1, −4 and −5 that gave the state that counts, whose gain on relaxing is from there.", "With r²SCAN, VASP also relaxed the states that are stable or nearly so in a larger supercell, of 144 atoms whose images lie 12.5 Å apart, and corrected them likewise. That changed their energies by +0.05 eV at +1, +0.04 eV at 0, +0.04 eV at −1, +0.02 eV at −2, 0.00 eV at −3, −0.02 eV at −4 and −0.07 eV at −5. DD-RSH-CAM wasn't run in that cell, and its energies at those charges are given the same changes. Any other charge takes the change of the nearest one that was repeated. But the hybrid's state takes +0.06 eV at +1 instead, which is r²SCAN's change for another of its structures or spins.", "As the Fermi level rises through the gap, the defect's charge goes from +1 to −1, then −2, then −3, then −5. (+1/−1) lies 2.11 eV above the valence-band top and 4.21 eV below the conduction-band bottom. It takes more than one electron at once (negative U), and there the charge 0 lies 0.58 eV higher. (−1/−2) lies 3.73 eV above the valence-band top and 2.60 eV below the conduction-band bottom. (−2/−3) lies 4.04 eV above the valence-band top and 2.29 eV below the conduction-band bottom. (−3/−5) lies 5.48 eV above the valence-band top and 0.85 eV below the conduction-band bottom. It takes more than one electron at once (negative U), and there the charge −4 lies 0.63 eV higher.", "Counting from the valence-band top, the study from r²SCAN's energies, in HSE06's gap of 5.2 eV, has (+1/−1) at 1.50 eV; (−1/−2) at 3.31 eV; (−2/−3) at 3.37 eV; (−3/−5) at 4.49 eV. That puts (+1/−1) 3.71 eV, (−1/−2) 1.90 eV, (−2/−3) 1.84 eV and (−3/−5) 0.72 eV below HSE06's conduction-band bottom.", "At a charge of −1, it has 4 O at 1.94 to 1.99 Å, where Zr had 7 O at 2.05 to 2.30 Å (of which 3 O are now 2.96 to 3.09 Å away), and lies 0.8 Å off the site. At a charge of −2, with one unpaired electron and 54% of the atoms' spin on one Au, it has 4 O at 2.06 to 2.23 Å, where Zr had 7 O at 2.05 to 2.30 Å (of which 3 O are now 2.88 to 2.99 Å away), and lies 0.7 Å off the site. At a charge of +1, it has 4 O at 1.93 to 1.99 Å, where Zr had 7 O at 2.05 to 2.30 Å (of which 3 O are now 3.00 to 3.65 Å away), and lies 0.8 Å off the site, and one O atom has moved 1.0 Å away from the defect's site, and two O have formed a bond of 1.43 Å. At a charge of −3, it has 2 O at 1.98 to 2.01 Å, where Zr had 7 O at 2.05 to 2.30 Å (of which 5 O are now 2.66 to 3.51 Å away), and lies 1.2 Å off the site, and one O atom has moved 0.8 Å off its site. At a charge of −5, it has 1 O at 2.20 Å and 1 Zr at 2.68 Å, where Zr had 7 O at 2.05 to 2.30 Å (of which 6 O are now 2.82 to 4.07 Å away), and lies 1.7 Å off the site, and one O atom has moved 1.6 Å away from the defect's site.", "The defect's own relaxation in DD-RSH-CAM gained 0.39 eV at +1, 0.05 eV at 0, 0.07 eV at −1, 0.05 eV at −2, 0.12 eV at −3, 0.58 eV at −4 and 0.90 eV at −5.", "At a charge of −2 the defect can capture a hole from the valence-band top, which frees 3.73 eV. The atoms then move, by 2.4 amu^½ Å in mass-weighted distance, and give 1.39 eV to phonons, so the emission peaks at 2.34 eV. Of that relaxation, 0.30 eV is the correction for the cell's size, mostly for the ions' polarisation beyond it. The motion and its forces are only those within the cell. By the forces that set off that motion, the phonons' mean energy is 65 meV, and so the Huang–Rhys factor is 21. That makes the band 0.71 eV wide at half its height in the cold, and 0.77 eV at 300 K. The two states' parabolas cross 0.98 eV up, which is the classical barrier to capture without light. Any error in DD-RSH-CAM's gap passes into these energies. Stiff modes rule the phonons' mean energy, so the Huang–Rhys factor is a lower bound. This isn't the light of a transition within Au's own d or f shells, which wasn't calculated. This hybrid's light, as it's calculated here, wasn't checked against measurement.", "Where Au has a partly filled d or f shell, its levels are less sure, since its starting structures and spins come mostly from semilocal functionals, and a hybrid too can misplace such a shell. At a charge of −5 the correction for the cell's size is 2.7 eV. It takes the charge as a point, and hasn't been tested here at so high a charge, so what rests on that state is less sure than usual. The study stops at a charge of −5, though the defect may have room for more electrons. So a level may be missing where the Fermi level is high."]}, "run_times": ["HSE06 single point, with a search for lower states, in our DFT code (72 atoms): 295 s on 8 vCPUs (AMD EPYC).", "HSE06 relaxation, with a search for lower states, in our DFT code, 4 runs (72 atoms): 188 to 1,639 s each on 8 vCPUs (AMD EPYC, Intel Xeon).", "HSE06 band edges of the host in our DFT code (12 atoms): 12 s on 16 vCPUs (AMD EPYC).", "HSE06 relaxation of the host's own cell in our DFT code (12 atoms): 41 s on 8 vCPUs (AMD EPYC).", "HSE06 band edges of the host in our DFT code (12 atoms): 31 s on 8 vCPUs (Intel Xeon).", "HSE06 relaxation, with a search for lower states, in our DFT code, 5 runs (72 atoms): 17 to 22 s each on one H200.", "DD-RSH-CAM single point, with a search for lower states, in our DFT code (72 atoms): 439 s on 8 vCPUs (AMD EPYC).", "DD-RSH-CAM relaxation, with a search for lower states, in our DFT code, 5 runs (72 atoms): 479 to 2,873 s each on 8 vCPUs (AMD EPYC, Intel Xeon).", "DD-RSH-CAM band edges of the host in our DFT code (12 atoms): 20 s on 16 vCPUs (AMD EPYC).", "DD-RSH-CAM relaxation of the host's own cell in our DFT code (12 atoms): 230 s on 8 vCPUs (Intel Xeon).", "DD-RSH-CAM band edges of the host in our DFT code (12 atoms): 51 s on 8 vCPUs (AMD EPYC).", "DD-RSH-CAM relaxation, with a search for lower states, in our DFT code, 5 runs (72 atoms): 28 to 41 s each on one H200.", "HSE06 single point, with a search for lower states, in our DFT code (72 atoms): 12 s on one H200.", "DD-RSH-CAM single point, with a search for lower states, in our DFT code (72 atoms): 13 s on one H200.", "HSE06 single point of a reference in our DFT code, 2 runs (1 to 2 atoms): 15 to 41 s each on 8 vCPUs (AMD EPYC).", "r²SCAN single point, with a search for lower states, in our DFT code, 6 runs (72 atoms): 36 to 179 s each on 8 vCPUs (AMD EPYC, Intel Xeon).", "r²SCAN single point of a reference in our DFT code, 2 runs (1 to 2 atoms): 7 to 8 s each on 8 vCPUs (AMD EPYC, Intel Xeon).", "G₀W₀ of the host in our DFT code (12 atoms): 22 s on 16 vCPUs (AMD EPYC).", "G₀W₀ of a doped supercell in our DFT code, 3 runs (72 atoms): 52 to 58 s each on 16 vCPUs (AMD EPYC, Intel Xeon)."]}